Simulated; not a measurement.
{"material": "amorphous Si₁₅Ge₁₂Se₇₃", "nominal_atomic_percent": {"Ge": 12.0, "Se": 73.0, "Si": 15.0}, "how_its_cells_were_made": "A learned potential (a NEP) cooled 6 melts of about 100 atoms (starting temperature 1200 K) at 0.7 K/ps, under 0.3 GPa, and another, PET-MAD, annealed them. VASP, in r²SCAN+rVV10 without spin, then relaxed each glass's atoms and volume at 0 K. The melts were cooled under a load, which was chosen to bring six trial glasses near their measured densities. So fast a quench leaves more disorder than a real glass has, and the composition may really crystallise or unmix.", "cell": "Number 1 of 6. One cell's values scatter about the glass's.", "atoms_in_the_cell": {"Ge": 12, "Se": 73, "Si": 15}, "structure": {"method": "A learned potential's quench, last relaxed in r²SCAN+rVV10 by our DFT code.", "cubic_cell_side_angstrom": 14.582, "positions_angstrom": {"Ge": [[8.72, 14.15, 11.7], [10.8, 14.26, 3.81], [1.82, 2.06, 5.0], [0.76, 6.01, 11.59], [13.51, 3.56, 6.12], [5.39, 0.12, 10.18], [7.85, 14.11, 3.07], [2.18, 13.51, 9.41], [14.13, 3.66, 13.68], [6.85, 5.09, 14.03], [6.17, 2.04, 1.27], [14.32, 3.73, 2.57]], "Se": [[14.44, 5.09, 4.54], [4.01, 10.83, 0.56], [2.13, 1.28, 9.1], [13.42, 4.47, 8.31], [10.14, 13.66, 13.59], [2.58, 4.16, 5.92], [1.32, 1.95, 2.68], [6.42, 14.27, 12.28], [1.1, 3.7, 11.89], [12.9, 11.55, 13.99], [6.97, 9.96, 2.52], [2.13, 7.34, 13.0], [7.85, 3.7, 1.09], [0.69, 12.08, 2.07], [3.47, 9.99, 10.68], [1.15, 12.89, 11.47], [4.51, 4.63, 13.95], [11.23, 3.34, 5.51], [11.02, 10.56, 12.97], [8.94, 3.85, 8.14], [9.92, 0.27, 7.28], [10.16, 1.31, 14.5], [9.49, 12.44, 3.0], [3.62, 6.01, 3.79], [0.79, 12.23, 7.99], [4.63, 3.37, 6.89], [6.94, 7.34, 0.16], [0.59, 8.42, 3.08], [12.43, 2.44, 8.98], [5.52, 8.64, 5.69], [9.1, 7.81, 13.9], [7.46, 6.35, 3.91], [12.18, 12.71, 9.99], [4.44, 12.83, 9.1], [6.26, 13.38, 4.66], [3.57, 10.74, 4.06], [3.31, 0.38, 5.76], [6.97, 14.42, 0.9], [11.99, 3.35, 2.08], [9.19, 9.59, 5.21], [12.73, 14.3, 2.41], [12.14, 4.47, 12.67], [10.11, 8.0, 1.47], [12.17, 6.86, 1.34], [14.51, 1.42, 6.24], [0.5, 5.09, 0.78], [13.81, 9.67, 10.44], [9.15, 1.38, 3.77], [4.51, 2.3, 14.18], [13.51, 9.31, 6.37], [5.31, 7.05, 10.87], [6.46, 3.7, 10.87], [3.61, 1.52, 10.93], [0.35, 12.11, 4.41], [3.52, 14.21, 2.07], [8.85, 12.73, 9.8], [8.09, 5.03, 11.98], [14.24, 9.65, 14.22], [5.45, 2.34, 3.53], [10.14, 9.31, 9.88], [9.66, 1.61, 10.92], [12.16, 7.45, 5.66], [1.76, 6.66, 9.54], [4.14, 7.46, 1.88], [11.66, 13.93, 6.02], [5.36, 5.59, 7.18], [13.09, 6.57, 12.23], [12.18, 10.25, 2.86], [7.03, 10.24, 12.17], [10.08, 7.85, 6.56], [6.73, 1.02, 8.45], [6.83, 9.79, 8.71], [14.05, 1.34, 14.18]], "Si": [[4.67, 0.24, 3.94], [7.96, 2.49, 9.69], [4.69, 9.62, 2.4], [5.48, 6.45, 5.06], [13.42, 8.78, 1.63], [13.98, 10.0, 4.24], [11.76, 10.62, 10.81], [12.19, 1.37, 0.96], [5.65, 9.29, 10.6], [3.15, 7.76, 11.0], [10.64, 2.46, 7.51], [8.27, 10.58, 10.29], [7.35, 8.59, 4.32], [2.97, 11.97, 2.25], [14.3, 11.87, 10.0]]}}, "density": {"method": "The volume that VASP's r²SCAN+rVV10 gave after the learned potential's quench.", "known_error": "It was about 4% under the measured density in 32 chalcogenide glasses and films.", "g_per_cm3": 3.78}, "thermal_conductivity": {"method": "Calculated by the harmonic theory of Allen and Feldman, in r²SCAN+rVV10 without spin, by our plane-wave PAW DFT code. That relaxed the cell's atoms again at its volume, to 0.003 eV/Å, and found its force constants by perturbation theory, at 300 eV and Γ. They were interpolated to 4×4×4 wavevectors, with the long-ranged forces of the Born charges. A mode's diffusivity sums its couplings to the others by the heat flux, and we gave that sum's delta function a Gaussian's standard deviation of 0.43 meV, which is four spacings of the lower half of the modes. The modes have Bose–Einstein statistics, and the structure is frozen at every temperature. Anharmonicity, the long free paths of sound waves, any electrons' heat and a film's interfaces are left out.", "known_error": "It usually reads low, and it failed its check on changes. For about 35 chalcogenide glasses and films at room temperature, it gave a median of about 0.75 of the measured value, and 0.6 to 1.15 for eight in ten. Most bulk selenides read about 0.7, as did Ge₂Sb₂Te₅, the best-measured film, while one laboratory's films and two Te-rich glasses mostly read high. It followed the changes among bulk Ge–Ga–Se glasses, but among like tellurides it did worse than assuming none. Other temperatures are unchecked, and many such glasses soften or crystallise below 600 K.", "at_300_k_w_per_m_k": 0.14, "along_x_y_and_z_at_300_k_w_per_m_k": [0.206, 0.114, 0.0995], "by_temperature_w_per_m_k": {"100 K": 0.124, "150 K": 0.132, "200 K": 0.136, "250 K": 0.138, "300 K": 0.14, "400 K": 0.141, "500 K": 0.142, "600 K": 0.142}}, "dielectric_response": {"method": "Perturbation theory in r²SCAN+rVV10 by our DFT code, on one shifted k-point, with the ions' part from the harmonic modes at Γ. One soft mode can dominate that part in a cell.", "known_error": "These weren't checked against measurements, and defect levels in a quenched cell's gap can inflate them. In 99 chalcogenide cells the electronic constant was a median 6% above that of a method in VASP, and the static one 9%.", "electronic_dielectric_constant": 5.36, "static_dielectric_constant": 6.78, "mean_born_charges_e": {"Ge": 2.26, "Se": -0.83, "Si": 2.25}}, "run_times": ["r²SCAN+rVV10 relaxation, perturbation theory with a field and Allen–Feldman sums in our DFT code (100 atoms): 1,166 s on 16 vCPUs (AMD EPYC)."]}